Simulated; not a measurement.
{"formula": "C13H16ClCuN3O3", "space_group": "P-1", "property": "electric field gradients and quadrupole couplings", "method": {"name": "r²SCAN+rVV10", "program": "dft", "known_error": "In our tests on 74 crystals, none a known magnet or with a U, 83 quadrupole couplings lay typically 10% from the measured ones, but small ones can be far off, and in four salts with nearly degenerate d orbitals Fe's Mössbauer splittings were mostly 1.6 to 3 times too large."}, "notes": ["The gradients are for atoms at rest. Vzz is the tensor's principal value of largest size. A coupling is the size of eQVzz/h, for the isotope's tabulated quadrupole moment Q (Stone, IAEA, INDC(NDS)-0833, 2021). A site's number counts its element's sites in the structure's order.", "The gradients are those of the magnetic state, whose order, uneven filling of the orbitals or slight distortion can give a site a gradient or an asymmetry that the structure's symmetry forbids. Where it makes a site's atoms differ, the largest is given. An NQR line leaves out the hyperfine field of that order, which would split it.", "Our tests had no ²H, and no ¹⁴N in a molecule. Where water or a CH₃, NH₃ or NH₄ group turns, a measured coupling is an average, and can be far smaller.", "The remaining notes are on the crystal's structure and ground state.", "r²SCAN binds monovalent Cu in oxides too weakly against divalent Cu and the metal, by about 0.1 eV for each Cu atom in our test against measurement. So it makes Cu₂O unstable against CuO and Cu, though the real one is stable. r²SCAN binds monovalent Cu in halides too weakly against divalent Cu and the metal, by 0.3 to 0.5 eV for each Cu atom in our tests against measurement. So it makes the real CuCl, CuBr and CuI unstable, and halides with less Cu too stable.", "Without a U, the gap in r²SCAN+rVV10 of a compound with moments on an open d shell can be several times too narrow.", "r²SCAN+rVV10 can choose the wrong magnetic order, or give one to a crystal that really has none."], "caution": "Some of these results are doubtful; see the notes after them.", "values": {"sites": {"N1": {"Vzz_1e21_V_per_m2": -4.48, "asymmetry": 0.68, "isotope": "14N", "quadrupole_coupling_size_MHz": 2.22, "highest_NQR_line_MHz": 2.04}, "N2": {"Vzz_1e21_V_per_m2": -4.51, "asymmetry": 0.63, "isotope": "14N", "quadrupole_coupling_size_MHz": 2.23, "highest_NQR_line_MHz": 2.02}, "N3": {"Vzz_1e21_V_per_m2": -7.35, "asymmetry": 0.56, "isotope": "14N", "quadrupole_coupling_size_MHz": 3.63, "highest_NQR_line_MHz": 3.23}, "H1": {"Vzz_1e21_V_per_m2": 2.79, "asymmetry": 0.08, "isotope": "2H", "quadrupole_coupling_size_MHz": 0.193, "highest_NQR_line_MHz": 0.148}, "H2": {"Vzz_1e21_V_per_m2": 2.84, "asymmetry": 0.07, "isotope": "2H", "quadrupole_coupling_size_MHz": 0.196, "highest_NQR_line_MHz": 0.15}, "H3": {"Vzz_1e21_V_per_m2": 2.8, "asymmetry": 0.02, "isotope": "2H", "quadrupole_coupling_size_MHz": 0.193, "highest_NQR_line_MHz": 0.146}, "H4": {"Vzz_1e21_V_per_m2": 3.79, "asymmetry": 0.13, "isotope": "2H", "quadrupole_coupling_size_MHz": 0.262, "highest_NQR_line_MHz": 0.205}, "H5": {"Vzz_1e21_V_per_m2": 2.79, "asymmetry": 0.08, "isotope": "2H", "quadrupole_coupling_size_MHz": 0.193, "highest_NQR_line_MHz": 0.148}, "H6": {"Vzz_1e21_V_per_m2": 2.73, "asymmetry": 0.07, "isotope": "2H", "quadrupole_coupling_size_MHz": 0.188, "highest_NQR_line_MHz": 0.145}, "H7": {"Vzz_1e21_V_per_m2": 2.7, "asymmetry": 0.06, "isotope": "2H", "quadrupole_coupling_size_MHz": 0.186, "highest_NQR_line_MHz": 0.142}, "H8": {"Vzz_1e21_V_per_m2": 3.92, "asymmetry": 0.12, "isotope": "2H", "quadrupole_coupling_size_MHz": 0.271, "highest_NQR_line_MHz": 0.211}, "H9": {"Vzz_1e21_V_per_m2": 2.77, "asymmetry": 0.04, "isotope": "2H", "quadrupole_coupling_size_MHz": 0.192, "highest_NQR_line_MHz": 0.146}, "H10": {"Vzz_1e21_V_per_m2": 2.83, "asymmetry": 0.03, "isotope": "2H", "quadrupole_coupling_size_MHz": 0.196, "highest_NQR_line_MHz": 0.148}, "H11": {"Vzz_1e21_V_per_m2": 2.72, "asymmetry": 0.03, "isotope": "2H", "quadrupole_coupling_size_MHz": 0.188, "highest_NQR_line_MHz": 0.143}, "H12": {"Vzz_1e21_V_per_m2": 2.83, "asymmetry": 0.03, "isotope": "2H", "quadrupole_coupling_size_MHz": 0.195, "highest_NQR_line_MHz": 0.148}, "H13": {"Vzz_1e21_V_per_m2": 2.69, "asymmetry": 0.05, "isotope": "2H", "quadrupole_coupling_size_MHz": 0.186, "highest_NQR_line_MHz": 0.141}, "H14": {"Vzz_1e21_V_per_m2": 2.74, "asymmetry": 0.27, "isotope": "2H", "quadrupole_coupling_size_MHz": 0.19, "highest_NQR_line_MHz": 0.155}, "H15": {"Vzz_1e21_V_per_m2": 2.8, "asymmetry": 0.08, "isotope": "2H", "quadrupole_coupling_size_MHz": 0.193, "highest_NQR_line_MHz": 0.149}, "H16": {"Vzz_1e21_V_per_m2": 2.79, "asymmetry": 0.09, "isotope": "2H", "quadrupole_coupling_size_MHz": 0.193, "highest_NQR_line_MHz": 0.149}, "Cu": {"Vzz_1e21_V_per_m2": -13.4, "asymmetry": 0.12, "Vzz_axis": "at 84° to its shortest bond (to N)", "isotope": "63Cu", "quadrupole_coupling_size_MHz": 71.3, "highest_NQR_line_MHz": 35.7}, "C1": {"Vzz_1e21_V_per_m2": 4.27, "asymmetry": 0.6}, "C2": {"Vzz_1e21_V_per_m2": -3.09, "asymmetry": 0.81}, "C3": {"Vzz_1e21_V_per_m2": -3.24, "asymmetry": 0.84}, "C4": {"Vzz_1e21_V_per_m2": 2.6, "asymmetry": 0.05}, "C5": {"Vzz_1e21_V_per_m2": 2.83, "asymmetry": 0.16}, "C6": {"Vzz_1e21_V_per_m2": 0.97, "asymmetry": 0.55}, "C7": {"Vzz_1e21_V_per_m2": -2.32, "asymmetry": 0.47}, "C8": {"Vzz_1e21_V_per_m2": 0.96, "asymmetry": 0.06}, "C9": {"Vzz_1e21_V_per_m2": -2.3, "asymmetry": 0.47}, "C10": {"Vzz_1e21_V_per_m2": 4.18, "asymmetry": 0.07}, "C11": {"Vzz_1e21_V_per_m2": 4.18, "asymmetry": 0.05}, "C12": {"Vzz_1e21_V_per_m2": 2.19, "asymmetry": 0.61}, "C13": {"Vzz_1e21_V_per_m2": 2.12, "asymmetry": 0.63}, "O1": {"Vzz_1e21_V_per_m2": 8.56, "asymmetry": 0.48, "isotope": "17O", "quadrupole_coupling_size_MHz": 5.3, "highest_NQR_line_MHz": 1.53}, "O2": {"Vzz_1e21_V_per_m2": 8.0, "asymmetry": 0.94, "isotope": "17O", "quadrupole_coupling_size_MHz": 4.95, "highest_NQR_line_MHz": 1.32}, "O3": {"Vzz_1e21_V_per_m2": -14.3, "asymmetry": 0.8, "isotope": "17O", "quadrupole_coupling_size_MHz": 8.83, "highest_NQR_line_MHz": 2.41}, "Cl": {"Vzz_1e21_V_per_m2": -3.57, "asymmetry": 0.74, "isotope": "35Cl", "quadrupole_coupling_size_MHz": 7.06, "highest_NQR_line_MHz": 3.84}}}, "structure": {"cell": {"a": 7.109, "b": 8.771, "c": 11.415, "alpha": 101.65, "beta": 99.15, "gamma": 94.7}, "sites": [["N", "2i", 0.1856, 0.1558, 0.4913], ["N", "2i", 0.1955, 0.8543, 0.3349], ["N", "2i", 0.3073, 0.9319, 0.5473], ["H", "2i", 0.0839, 0.3568, 0.4538], ["H", "2i", 0.103, 0.7721, 0.1505], ["H", "2i", 0.144, 0.6036, 0.9301], ["H", "2i", 0.1613, 0.1794, 0.9594], ["H", "2i", 0.164, 0.5092, 0.6684], ["H", "2i", 0.1949, 0.5047, 0.1464], ["H", "2i", 0.2005, 0.9017, 0.0245], ["H", "2i", 0.2871, 0.2494, 0.0837], ["H", "2i", 0.3146, 0.3725, 0.8287], ["H", "2i", 0.3368, 0.633, 0.8522], ["H", "2i", 0.3393, 0.4406, 0.3424], ["H", "2i", 0.381, 0.6656, 1.0115], ["H", "2i", 0.3797, 0.9157, 0.9374], ["H", "2i", 0.3806, 0.8945, 0.6196], ["H", "2i", 0.3834, 0.0992, 0.7646], ["H", "2i", 0.3877, 0.6507, 0.534], ["Cu", "2i", 0.122, 0.0608, 0.3181], ["C", "2i", 0.1037, 0.8751, 0.8379], ["C", "2i", 0.1513, 0.3062, 0.5265], ["C", "2i", 0.1686, 0.74, 0.2327], ["C", "2i", 0.1966, 0.3894, 0.645], ["C", "2i", 0.2187, 0.5916, 0.2311], ["C", "2i", 0.2452, 0.8468, 0.9402], ["C", "2i", 0.268, 0.0839, 0.5762], ["C", "2i", 0.2774, 0.6766, 0.9331], ["C", "2i", 0.274, 0.8213, 0.4404], ["C", "2i", 0.2806, 0.3141, 0.7334], ["C", "2i", 0.2991, 0.557, 0.3411], ["C", "2i", 0.3171, 0.1616, 0.6992], ["C", "2i", 0.3262, 0.6713, 0.4462], ["O", "2i", 0.0347, 0.0066, 0.8489], ["O", "2i", 0.0492, 0.7784, 0.7372], ["O", "2i", 0.2218, 0.2788, 0.0114], ["Cl", "2i", 0.412, 0.1636, 0.2475]], "relaxed_in": "r²SCAN+rVV10", "starting_structure": "a measured one from the Crystallography Open Database"}, "ground_state": {"method": "r²SCAN+rVV10", "program": "dft", "energy_above_hull_meV_per_atom": 172, "magnetic_order": "antiferromagnetic", "kind_of_order_is_decided_in_this_method": false}, "notes_on_the_results": {"notes": ["By Löwdin's projections, Cu's d orbitals hold 9.32 electrons, and dxy + dx²−y² − (dxz + dyz)/2 − dz² is −0.56, with z along the axis of Vzz. These counts move charge from anions to cations, so they compare only between sites with like neighbours, and to about 0.03 electron. A positive imbalance makes Vzz more positive, but uneven p orbitals, which aren't counted, often outweigh it.", "Where the asymmetry is near 1, Vzz's sign and axis say little.", "The remaining notes are on the crystal's structure and ground state.", "Its volume ends 8% smaller than in the measured structure from which it began. The calculation leaves out thermal and zero-point expansion.", "The magnetic order is undecided, since the lowest states are too close to rank with confidence.", "The gap depends on the order: in r²SCAN+rVV10 and on the same k-points, another state, with a net moment of 1.0 μB per formula unit, has a gap that is 0.08 eV narrower."]}, "run_times": {"this_property": ["r²SCAN+rVV10 single point with electric field gradients (74 atoms, 72 k-points, spin-polarised): 7.2 min on 16 vCPUs (Intel Xeon).", "r²SCAN+rVV10 single point (74 atoms, 72 k-points, spin-polarised): 3.7 min on 16 vCPUs (AMD EPYC).", "Together these used 2.9 vCPU-hours."]}}